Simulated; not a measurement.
{"title": "A matched pair for the selective deposition of Si: SiCl₄, with no inhibitor, on H-terminated Si and on SiO₂", "precursor": "SiCl₄ [silicon tetrachloride]", "series": ["Selective deposition: SiCl₄ [silicon tetrachloride], with no inhibitor, on two surfaces. The first is each member in turn, and the second is amorphous SiO₂ with 4.1 OH per nm²", "Selective deposition: each precursor, with no inhibitor, on two surfaces. The first is Si(100)-(2×1), with one H on each dimer atom, and the second is amorphous SiO₂ with 4.1 OH per nm²"], "method": "Plane-wave PAW DFT, on periodic slabs. Learned potentials quenched any glass and proposed the poses and paths, and r²SCAN+rVV10 refined the lowest, so it gives the structures, bond lengths and charges. The other functionals' energies are single points on those structures, with hybrids only where the slab has a gap. A lower pose or path may exist, and only a few sorts of first reaction were searched.", "known_errors": "Such calculations failed our test of whether they predict a measured selectivity. A kinetic rule, which we fixed beforehand, turned their energies into a call of growth on one surface, on the other, or with no selectivity. It was right for 22 of 50 published cases (44%), where always saying “no selectivity” is right for 25. Of the 25 selective cases it got 6 and had 3 backwards, and it called 9 of the other 25 selective. Where all the functionals agreed it was right for 19 of 38. On 24 further cases it got 11, as does that same guess. This tests the slabs, the energies and that rule together, and says nothing of any one energy's accuracy. The simpler comparisons of rates that are given here weren't tested themselves, and neither they nor the methods' agreement should be read as a forecast of whether or where a film grows. Each surface is one small, ideal patch, which is taken to stay as it is. A rate is that of the most reactive site that was found, however scarce, so a face with few such sites can seem as reactive as one with many. Steps, grain boundaries, dirt, later reactions, the precursor's decomposition in the gas and the growth of nuclei are left out, so a ratio of first steps' rates isn't a film's selectivity. This method's transition states missed our check against measurements: r²SCAN+rVV10 put 18 of 19, mostly of small molecules on silicon and metals, lower against the gas than experiments do, and was off by 0.38 eV on average (76% of their mean size, or 3.7 decades in a rate at 250 °C), and rev-vdW-DF2 by 0.30 eV (59%). A second check judged r²SCAN+rVV10's mean errors by pass marks that we fixed beforehand. Its measurements are mostly of small molecules, and its desorptions mostly of weakly bound ones, near 200 K. The 55 free-energy barriers to desorption from metals were 22% off, mostly too high, which passes, but is no better than guessing one value for all (rev-vdW-DF2 was 30% off, mostly too low, and misses). Without Au and Ag r²SCAN+rVV10's error is 32%, which would miss. The 31 on bare oxides and graphite were 18% off, which passes (rev-vdW-DF2 was 29% off, and misses). The 20 prefactors of desorption were 1.5 decades off, mostly too high, which only just passes, but is no better than guessing one value for all. The 16 free-energy barriers to a first reaction on metals were 26% off, mostly too low, which misses (rev-vdW-DF2 was 26% off, mostly too low, and misses). The 14 free-energy barriers to a layer's decomposition on metals were 51% off, mostly too high, which misses, and is no better than guessing one value for all (rev-vdW-DF2 was 50% off, and misses). The worst was four times too high, in a perfect layer that left its fragments no free site, and 3 more layers gave no value. The 10 chances that a precursor reacts at a collision were 4.2 decades off, too high in 8, which misses, and is no better than guessing one value for all (rev-vdW-DF2 was 4.0 decades off, too high in 8, and misses). About half of those references are our estimates from the dose that saturates a face, whereas the calculation is for its best site. The 12 chances that H₂ or CH₄ reacts at a collision with a metal were 1.6 decades off, too high in 12, which passes (rev-vdW-DF2 was 1.0 decades off, too high in 10, and passes). The 43 full layers' densities were 27% off, which misses. On metals the outcome was right for 42 of 43 molecules that react on heating, and 18 of 27 that leave whole, which misses. Another 5 of its slowest cases hadn't ended. No rate was checked for a precursor of Mo, Ru or Hf, on a native oxide, or for any precursor on a layer. Our H-terminated Si(100) is taken to keep all its H, but a dimer's loss of H₂ costs only 2.2 eV on average in r²SCAN+rVV10. So a hot face has some bare dimers, whose reactions are left out, and can outweigh those that are given. The SiO₂ slab isn't in its lowest form. The values here count from the slab as it was prepared, unless they say otherwise.", "definitions": "Energies are electronic ones, in eV, with no zero-point term. A binding energy, a top and a reaction energy count from the surface and the molecule apart, and are negative where they lie lower. A reaction's top is its highest saddle, or what stands in for one, and its products may lie higher still. Its barrier is that top above the whole molecule's bound state, as it's given. No barrier was searched between that state and the gas or a path's start, so the desorption barrier is taken as the binding's size. A reaction's values are those of the site where its path was followed, and its product may lie lower at another. A table of the fastest reaction's rates takes each method's own fastest at each temperature. A star marks what is bound to the surface, and ·H a molecule or ligand that has taken up a hydrogen.", "rates": {"about": "Rates are by transition-state theory, from each named method's energies on r²SCAN+rVV10's structures, with a value for each temperature. The spread is the range of the methods' logarithms. rev-vdW-DF2 and optB88-vdW are close kin, so their agreement shows little. Gases are ideal, with their translation, rigid rotation, symmetry number and spin. Calculated vibrations are r²SCAN+rVV10's harmonic ones, of the whole molecule and of the surface's light atoms that it engages. A small imaginary one counts as real, and any under 50 cm⁻¹ is raised to that. Estimated vibrations come from a rule of ours, which turns a gas's rigid motions into soft vibrations and is fitted to calculated ones, so their prefactors are only typical ones. On 919 calculated states, most of them outside that fit, it misses the free energy's thermal part by 12% on average (about 13-fold in a rate at 280 °C), and by far more with bulky ligands, so it's shifted to match a like calculated state where there is one. Every site is taken to cover 0.2 nm², to match the calculated one, to ignore its neighbours and to trap each molecule that strikes it while it's empty. Desorption follows from that by detailed balance. “At once” marks a constant over kT/h, about 10¹³ s⁻¹, where this theory fails and no spread is given. A reaction's rate is how fast an unreacted site is converted for good, if that were its only reaction. A product can fall back until its by-product leaves, or until a further step uses it up, which is assumed to take a second. Only the time that a site spends unreacted is counted, so a rate can exceed that step's. The rate includes the wait for a molecule, so it can't exceed the collisions, and methods that all reach that limit may still differ on the barrier. Tunnelling, other conformers and a weakly bound molecule's free gliding are left out, so the spread isn't the whole error. These are single steps on an ideal face, and not rates of growth.", "celsius": [400, 500, 600], "pressures_Pa": {"precursor": 10}}, "surfaces": {"H-terminated Si": {"is": "Si(100)-(2×1), with one H on each dimer atom", "note": "This is the flat monohydride, whereas a wafer that was last cleaned in HF is rougher and richer in H.", "slab's_band_edges_from_the_vacuum_eV": {"r²SCAN+rVV10": {"highest_filled": -5.24, "lowest_empty": -3.56}, "HSE06-D3(BJ)": {"highest_filled": -5.49, "lowest_empty": -3.37}}}, "SiO₂": {"is": "amorphous SiO₂ with 4.1 OH per nm²", "note": "This is one patch of 1.5 nm² of one glass, whose sites differ from each other and from other patches'. It has strained small rings, and hollows about 5 Å deep.", "its_form_here": "These are the values of another form of the surface, 0.02 eV below the prepared one in r²SCAN+rVV10, to which it relaxed once a molecule was taken off.", "slab's_band_edges_from_the_vacuum_eV": {"r²SCAN+rVV10": {"highest_filled": -7.93, "lowest_empty": -1.73}, "HSE06-D3(BJ)": {"highest_filled": -8.87, "lowest_empty": -1.55}}}}, "precursor_on_the_clean_surfaces": {"H-terminated Si": {"cell": "1.18 nm², 80 atoms before the gas, 2×2 k-points and 510 eV", "whole_molecule": {"held_by": "no bond or hydrogen bond, going by distances", "shortest_distances_Å": {"its Si to the face's H": 3.13}, "binding_energy_eV": {"r²SCAN+rVV10": -0.3, "rev-vdW-DF2": -0.3, "optB88-vdW": -0.43, "HSE06-D3(BJ)": -0.46, "ωB97M-V": -0.4, "spread": "0.16 eV (53%)"}, "vibrations": "calculated", "desorption": {"log10_rate_constant_per_second": {"r²SCAN+rVV10": ["at once", "at once", "at once"], "rev-vdW-DF2": ["at once", "at once", "at once"], "optB88-vdW": ["at once", "at once", "at once"], "HSE06-D3(BJ)": [13.0, "at once", "at once"], "ωB97M-V": ["at once", "at once", "at once"]}}}, "fastest_reaction_by_r²SCAN+rVV10_at_500_C": {"equation": "Si–H* + SiCl₄ → Si–Cl* + SiHCl₃", "sort": "a swap of its Cl for the hydrogen of the face's Si–H", "lengths_at_its_top_Å": {"Si–H, parting": 1.86, "Si–Cl, forming": 2.36, "Si–H, forming": 1.59}, "barrier_eV": {"r²SCAN+rVV10": 1.65, "rev-vdW-DF2": 1.51, "optB88-vdW": 1.56, "HSE06-D3(BJ)": 1.56, "ωB97M-V": 1.77, "spread": "0.26 eV (16%)"}, "top_eV": {"r²SCAN+rVV10": 1.35, "rev-vdW-DF2": 1.22, "optB88-vdW": 1.13, "HSE06-D3(BJ)": 1.1, "ωB97M-V": 1.37, "spread": "0.27 eV (20%)"}, "desorption_barrier_of_the_by_product_eV": {"r²SCAN+rVV10": 0.29, "rev-vdW-DF2": 0.28, "optB88-vdW": 0.39, "HSE06-D3(BJ)": 0.41, "ωB97M-V": 0.36, "spread": "0.13 eV (45%)"}, "vibrations": "calculated", "log10_prefactor_per_second_at_500_C": 12.0}, "log10_rate_of_the_fastest_reaction_per_site_per_second": {"r²SCAN+rVV10": [-10.3, -8.9, -7.8], "rev-vdW-DF2": [-9.3, -8.0, -7.0], "optB88-vdW": [-8.7, -7.5, -6.5], "HSE06-D3(BJ)": [-8.4, -7.2, -6.3], "ωB97M-V": [-10.4, -9.0, -7.9], "spread": [2.0, 1.8, 1.6]}, "other_reactions": [{"equation": "Si–H* + SiCl₄ → Si–SiCl₃* + HCl", "doubts": ["Some of these results are doubtful; see the notes after them."], "r²SCAN+rVV10": {"top_eV": 1.72}, "notes_on_the_results": {"doubts": ["Its path passes through a neutral SiHCl₃ with no bond to the face, and then climbs 2.07 eV. That molecule may desorb first, so this rate is an upper limit."]}}, {"equation": "SiCl₄ → SiCl₃* + Cl*, opening one of the face's Si–Si bonds", "r²SCAN+rVV10": {"top_eV": 1.81, "reaction_energy_eV": -0.14}}]}, "SiO₂": {"cell": "1.45 nm², 101 atoms before the gas, 1×1 k-points and 540 eV", "whole_molecule": {"held_by": "1 hydrogen bond between its Cl and the face's H", "shortest_distances_Å": {"its Cl to the face's H": 2.3}, "bader_charge_of_the_bound_molecule_e": 0.03, "binding_energy_eV": {"r²SCAN+rVV10": -0.59, "rev-vdW-DF2": -0.54, "optB88-vdW": -0.79, "HSE06-D3(BJ)": -0.75, "ωB97M-V": -0.62, "spread": "0.25 eV (42%)"}, "vibrations": "calculated", "desorption": {"log10_prefactor_per_second_at_500_C": 15.3, "log10_rate_constant_per_second": {"r²SCAN+rVV10": [12.2, 12.6, 12.9], "rev-vdW-DF2": [12.5, 12.9, 13.1], "optB88-vdW": [10.7, 11.3, 11.7], "HSE06-D3(BJ)": [10.9, 11.5, 11.9], "ωB97M-V": [11.9, 12.4, 12.7], "spread": [1.8, 1.6, 1.4]}}}, "fastest_reaction_by_r²SCAN+rVV10_at_500_C": {"equation": "O–H* + SiCl₄ → O–SiCl₃* + HCl", "doubts": ["Some of these results are doubtful; see the notes after them."], "sort": "exchange of its Cl with the face's O–H", "lengths_at_its_top_Å": {"O–H, parting": 1.02, "Si–Cl, parting": 2.8, "H–Cl, forming": 2.19, "Si–O, forming": 1.76}, "barrier_eV": {"r²SCAN+rVV10": 1.0, "rev-vdW-DF2": 1.06, "optB88-vdW": 1.14, "HSE06-D3(BJ)": 1.16, "ωB97M-V": 1.05, "spread": "0.16 eV (16%)"}, "top_eV": {"r²SCAN+rVV10": 0.42, "rev-vdW-DF2": 0.51, "optB88-vdW": 0.36, "HSE06-D3(BJ)": 0.41, "ωB97M-V": 0.43, "spread": "0.15 eV (36%)"}, "desorption_barrier_of_the_by_product_eV": {"r²SCAN+rVV10": 0.32, "rev-vdW-DF2": 0.27, "optB88-vdW": 0.32, "HSE06-D3(BJ)": 0.32, "ωB97M-V": 0.25, "spread": "0.07 eV (22%)"}, "vibrations": "calculated", "log10_prefactor_per_second_at_500_C": 10.6, "notes_on_the_results": {"doubts": ["An approximate top stands in for its transition state, so its rate is rough.", "Its top is a saddle that a separate search of ours found, and wasn't converged again here."]}}, "log10_rate_of_the_fastest_reaction_per_site_per_second": {"r²SCAN+rVV10": [-4.4, -3.9, -3.5], "rev-vdW-DF2": [-5.1, -4.5, -4.1], "optB88-vdW": [-3.9, -3.5, -3.2], "HSE06-D3(BJ)": [-4.3, -3.8, -3.5], "ωB97M-V": [-4.5, -4.0, -3.6], "spread": [1.2, 1.0, 0.9]}}}, "comparison": {"about": "These are calculated steps on ideal slabs, and no forecast of whether or where a film grows, even where the methods agree. A rule that we built on such steps called 22 of 50 published cases of selective deposition rightly (44%), where always saying “no selectivity” gets 25. What follows comes from the same states as the rates above. The precursor's uptake is how often an empty site gains it for at least a second. Where the bound molecule stays that long, every collision is assumed to count, less any that a calculated saddle before that state turns back. Otherwise it's the collisions times the chance of its likeliest reaction that leaves its central atom there. It has a range where a product can fall back or carry that atom off, or where the whole molecule, if it ignored its neighbours, would fill most sites but leaves within a second, as the further step that uses that state up takes a second or no time. Where r²SCAN+rVV10 has a by-product leave within that second, its calculated exit is the further step, and gives no range.", "log10_of_the_precursor's_uptake_on_H-terminated Si_over_that_on_SiO₂": {"r²SCAN+rVV10": ["-8.3 to -6.0", "-7.1 to -5.0", "-6.1 to -4.3"], "rev-vdW-DF2": ["-6.2 to -4.2", "-5.2 to -3.5", "-4.5 to -2.9"], "optB88-vdW": ["-6.8 to -4.8", "-5.7 to -4.0", "-4.9 to -3.3"], "HSE06-D3(BJ)": ["-6.9 to -4.1", "-5.8 to -3.4", "-5.0 to -2.8"], "ωB97M-V": ["-8.8 to -6.0", "-7.5 to -5.0", "-6.4 to -4.3"], "spread": [2.6, 2.3, 1.9]}, "at_500_C": "By r²SCAN+rVV10, on H-terminated Si the precursor is taken up by reacting (Si–H* + SiCl₄ → Si–SiCl₃* + HCl), at under 10^-10 s⁻¹, or at about 10^-9 s⁻¹ if the product of another path (Si–H* + SiCl₄ → Si–Cl* + SiHCl₃), which can fall back or desorb, is used up at once. On H-terminated Si part of that reaction's way has no calculated top, so the rate may be too high. On H-terminated Si every H is taken to stay, but some may leave as H₂ at this temperature, and the uptake at the freed atoms, which is left out, could be far faster and so overturn any lead of the other face's. On SiO₂ the precursor is taken up by reacting (O–H* + SiCl₄ → O–SiCl₃* + HCl), at very roughly 10^-4 s⁻¹. On SiO₂ the top is approximate, so the rate is rough. Its calculated uptake is at least tenfold faster on SiO₂ by all 5 methods. It's under 10^-4 s⁻¹ on both by rev-vdW-DF2."}, "run_times": {"about": "Measured hours of all the calculations that this pair draws on, most of which other records share. A card is a GPU.", "programs": ["dft", "dft", "PET-MAD-S 1.6.0", "simple-dftd3 1.7"], "r²SCAN+rVV10": {"core_hours": 89.88}, "rev-vdW-DF2": {"core_hours": 5.07}, "optB88-vdW": {"core_hours": 5.47}, "HSE06-D3(BJ)": {"core_hours": 39.23, "card_hours": 0.03}, "ωB97M-V": {"core_hours": 144.33, "card_hours": 0.07}, "searches, and other runs": {"core_hours": 73.36, "card_hours": 0.1}}}